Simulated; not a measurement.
{"formula": "BaSe3", "space_group": "P-42_1m", "property": "self-trapping of a carrier as a small polaron", "of": {"carrier": "hole"}, "method": {"name": "r²SCAN+rVV10 supercell at one k-point, searched from several distortions in PBEsol, with the carrier's self-interaction avoided by taking its energy from an orbital of the distorted, neutral cell and its forces from a run with a twentieth of it, and corrected for the cell's size", "program": "VASP 6.6.1, with our DFT code for the permittivities, and pydefect 0.10.1 for the correction", "known_error": "In 34 cases in oxides and halides, of which only three were free holes, it agreed with measurement on whether a carrier traps itself."}, "notes": ["A starting distortion around a single atom was calculated for Se, and for no other element.", "The remaining notes are on the crystal's structure and ground state.", "The gap in r²SCAN+rVV10 is typically 20 to 30% too narrow, by our tests."], "caution": "Some of these results are doubtful; see the notes after them.", "values": {"trapping_energy_eV": 0.0}, "structure": {"cell": {"a": 7.297, "c": 4.233}, "sites": [["Ba", "2a", 0, 0, 0], ["Se", "2c", 0, 0.5, 0.1713], ["Se", "4e", 0.1917, 0.6917, 0.4848]], "relaxed_in": "r²SCAN+rVV10", "starting_structure": "a measured one from the Crystallography Open Database"}, "ground_state": {"method": "r²SCAN+rVV10", "program": "our DFT code", "energy_above_hull_meV_per_atom": 0, "magnetic_order": "none"}, "notes_on_the_results": {"notes": ["The supercell has 48 atoms, and its images lie 10.3 Å apart. In that cell, at one mean-value k-point, away from Γ, VASP relaxed five starting distortions with PBEsol, and then with r²SCAN+rVV10 the lowest that stayed localised and the likeliest that didn't. In r²SCAN+rVV10, at that k-point, the undistorted cell's highest filled orbital is 95% on Se, counting only what lies within spheres about the atoms.", "No self-trapped hole was found. Held on and around one Se (one with 4 Ba and 2 Se neighbours), it costs 0.00 eV more than a free hole at the valence-band top, and is on the verge of spreading out. So the trapping energy is given as 0, though that cost is within this method's error. A large polaron, wider than the cell, isn't ruled out.", "The remaining notes are on the crystal's structure and ground state.", "Learned potentials relaxed some other structures of this formula and put them higher, and DFT didn't calculate them, so one may still be lower."]}, "run_times": {"this_property": ["Our DFT code, r²SCAN single point, 2 runs (8 atoms): 6 s (48 k-points) and 14 s (160 k-points) on 4 vCPUs (Intel Xeon 6975P-C).", "Our DFT code, r²SCAN single point with band energies, 4 runs (8 atoms, 48 k-points): from 6 s (bands at 6 k-points) to 34 s (bands at 47 k-points) on 4 vCPUs, summing to 56 s.", "Our DFT code, r²SCAN DFPT Γ-point phonons, permittivity and Born charges with their ground state (8 atoms, 90 k-points, further k-points of its own for the field's response): 52 s on 16 vCPUs (AMD EPYC).", "pydefect, finite-size charge corrections, 5 runs: 2 to 4 s each on 4 vCPUs, summing to 17 s."]}}